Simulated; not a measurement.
{"formula": "Au2AgAl", "space_group": "I4/mmm", "property": "orbital make-up of the electronic states", "method": {"name": "r²SCAN, with Löwdin's projections of the states", "program": "our DFT code", "known_error": "In our tests on 61 crystals, our DFT code and VASP agreed within 0.05 eV on a centre and 1 point on a share nine times in ten, but another choice of orbitals often changes a share by 10 to 60% of itself, and typically moves a centre by 0.1 eV, or by 0.3 for an early metal's d and 0.7 for a metal's p."}, "notes": ["Our DFT code projects the states on free atoms' orbitals, made orthogonal by Löwdin's method, and our own script averages over energy, so counts and shares are approximate.", "A shell's centre is the mean energy of the middle 80% of its filled states, over all its element's atoms, and its marks are the means around their 10% and 90% points. Its count includes its share of the bonds, so a formally empty shell has one too.", "Energies are from the Fermi level, and states are counted down to −12 eV, or −17 for Al 3p. A shell may have gaps between its marks, so its centre is a mean and needn't be a level. Weight in a distant band can pull a mark far out, and the centre too.", "Densities of states are of both spins, and are converged to about 5%, except beside narrow peaks and in dips. Those at the Fermi level are averaged over about 0.1 eV, so beside a steep edge they take in its tail.", "These states are calculated without spin–orbit coupling, which would split Au 5d."], "caution": "Some of these results are doubtful; see the notes after them.", "values": {"filled_shells": {"Au 5d": {"electrons_per_atom": 9.7, "centre_eV": -5.12, "lower_mark_eV": -6.8, "upper_mark_eV": -3.4}, "Ag 4d": {"electrons_per_atom": 9.8, "centre_eV": -5.08, "lower_mark_eV": -6.8, "upper_mark_eV": -3.4}, "Al 3p": {"electrons_per_atom": 2.6, "centre_eV": -4.16, "lower_mark_eV": -7.6, "upper_mark_eV": -0.7}}, "states_at_the_fermi_level_per_eV_per_atom": 0.25, "mean_states_per_eV_per_atom_in_ranges_from_the_fermi_level": {"−1.5 to 0 eV": 0.28, "−0.3 to 0 eV": 0.26, "0 to 0.3 eV": 0.25, "0 to 1.5 eV": 0.25}, "shares_at_the_fermi_level_percent": {"Al 3p": 37, "Au 5d": 15, "Ag 4d": 5, "the rest": 43}, "states_at_the_fermi_level_per_eV_per_atom_of_its_element": {"Au 5d": 0.075, "Ag 4d": 0.055, "Al 3p": 0.37}}, "structure": {"cell": {"a": 4.394, "c": 6.919}, "sites": [["Au", "4d", 0, 0.5, 0.25], ["Ag", "2a", 0, 0, 0], ["Al", "2b", 0, 0, 0.5]], "relaxed_in": "r²SCAN", "starting_structure": "a calculated one from the Alexandria database"}, "ground_state": {"method": "r²SCAN", "program": "our DFT code", "energy_above_hull_meV_per_atom": 63, "magnetic_order": "none"}, "notes_on_the_results": {"notes": ["Within 1.5 eV of the Fermi level the density of states, per eV and atom and averaged over about 0.1 eV, is highest (0.31) at the lower end of that range. Within 1.5 eV of the Fermi level it is lowest (0.23) at +0.50 eV.", "The rest of the states lies in shells that aren't named, such as most elements' outer s, or in no orbital, as between the atoms. At the Fermi level it is so large that the named shells are a poor description. Most metals' empty p shells aren't projected on, so their neighbours' counts and shares take in part of that weight.", "The remaining notes are on the crystal's structure and ground state.", "The crystal's relaxation began in space group Immm with 4 atoms in the primitive cell, and ended within 0.03 Å of the higher symmetry of space group I4/mmm.", "Another structure of this formula, one from Alexandria in space group P4/mmm, lies 51 meV per atom below the crystal."]}, "run_times": {"this_property": ["Our DFT code, r²SCAN single point with density of states (4 atoms, 10×10×10 k-mesh, 19×19×19 k-mesh for the density of states): 15 s on 16 vCPUs (Intel Xeon)."]}}